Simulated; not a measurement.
{"series": "Splitting the dimer of MI, in the gas", "what_changes": "the central atom, M", "about": "These values are gathered from the members' own records, and the series may have further members that aren't given here. A pair of members is compared in the methods that have both. The methods disagree on it if two put it in opposite orders, each by more than any stated margin, and it's otherwise too close to tell if one is within that margin. Signs are counted likewise. A percentage is null where the mean size is within the margin. Agreement between methods doesn't show that they're right.", "quantities": [{"quantity": "the reaction's enthalpy at 298 K, in kJ/mol", "methods_and_checks": ["Single points, in Gaussian bases, on PBE0-D3(BJ) structures, with shared vibrational and spin–orbit terms. CCSD(T) is in a triple-zeta basis, with MP2's correction to quadruple zeta. A member may never have been made. The check that follows covers only the members that are marked as within it. On 20 measured enthalpies of splitting dimers (halides of Li, Na, K, Al, Ga, In, Sn and Fe, and Al2Me6), ωB97M-V is off by a mean of 5 kJ/mol (3.1%), and passes the marks that were set beforehand."], "members": [{"member": "LiI", "note": "It's within the check. The dimer is bridged by 2 I.", "ωB97M-V": 184.9, "PBE0-D3(BJ)": 191.7, "r²SCAN-D4": 183.0, "ωB97M(2)": 185.1, "CCSD(T)": 187.9}, {"member": "CuI", "note": "The dimer is bridged by 2 I.", "ωB97M-V": 223.0, "PBE0-D3(BJ)": 227.4, "r²SCAN-D4": 247.0, "ωB97M(2)": 247.5, "CCSD(T)": 244.3}, {"member": "AgI", "note": "The dimer is bridged by 2 I.", "ωB97M-V": 191.9, "PBE0-D3(BJ)": 189.6, "r²SCAN-D4": 197.1, "ωB97M(2)": 200.7, "CCSD(T)": 193.2}, {"member": "GaI", "note": "It's within the check. The dimer is bridged by 2 I.", "ωB97M-V": 65.1, "PBE0-D3(BJ)": 74.9, "r²SCAN-D4": 68.9, "ωB97M(2)": 63.9, "CCSD(T)": 64.8}, {"member": "InI", "note": "It's within the check. The dimer is bridged by 2 I.", "ωB97M-V": 79.7, "PBE0-D3(BJ)": 85.4, "r²SCAN-D4": 82.3, "ωB97M(2)": 79.8, "CCSD(T)": 80.3}], "agreement": {"margin": 4.0, "all methods": {"on_each_member's_sign": {"agree": 5, "disagree": 0}, "on_each_pair's_order": {"agree": 9, "disagree": 0, "too_close_to_tell": 1}}, "PBE0-D3(BJ) against ωB97M-V": {"on_each_member's_sign": {"agree": 5, "disagree": 0}, "on_each_pair's_order": {"agree": 9, "disagree": 0, "too_close_to_tell": 1}, "mean_difference": 4.88, "mean_absolute_difference_as_percent_of_the_mean_size": 3.9, "mean_absolute_difference_in_changes_between_members_as_percent_of_their_mean_size": 6.2}, "r²SCAN-D4 against ωB97M-V": {"on_each_member's_sign": {"agree": 5, "disagree": 0}, "on_each_pair's_order": {"agree": 10, "disagree": 0}, "mean_difference": 6.74, "mean_absolute_difference_as_percent_of_the_mean_size": 5.0, "mean_absolute_difference_in_changes_between_members_as_percent_of_their_mean_size": 12.7}, "ωB97M(2) against ωB97M-V": {"on_each_member's_sign": {"agree": 5, "disagree": 0}, "on_each_pair's_order": {"agree": 10, "disagree": 0}, "mean_difference": 6.48, "mean_absolute_difference_as_percent_of_the_mean_size": 4.7, "mean_absolute_difference_in_changes_between_members_as_percent_of_their_mean_size": 14.0}, "CCSD(T) against ωB97M-V": {"on_each_member's_sign": {"agree": 5, "disagree": 0}, "on_each_pair's_order": {"agree": 10, "disagree": 0}, "mean_difference": 5.18, "mean_absolute_difference_as_percent_of_the_mean_size": 3.6, "mean_absolute_difference_in_changes_between_members_as_percent_of_their_mean_size": 10.7}}}]}